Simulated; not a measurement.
{"formula": "TiCuAuIn", "space_group": "F-43m", "property": "orbital make-up of the electronic states", "method": {"name": "r²SCAN, with Löwdin's projections of the states", "program": "our DFT code", "known_error": "In our tests on 61 crystals, our DFT code and VASP agreed within 0.05 eV on a centre and 1 point on a share nine times in ten, but another choice of orbitals often changes a share by 10 to 60% of itself, and typically moves a centre by 0.1 eV, or by 0.3 for an early metal's d and 0.7 for a metal's p."}, "notes": ["Our DFT code projects the states on free atoms' orbitals, made orthogonal by Löwdin's method, and our own script averages over energy, so counts and shares are approximate.", "A shell's centre is the mean energy of the middle 80% of its filled states, over all its element's atoms, and its marks are the means around their 10% and 90% points. Its count includes its share of the bonds, so a formally empty shell has one too.", "Energies are from the Fermi level, and states are counted down to −12 eV, or −17 for Ti 3d, In 5s and In 5p. A shell may have gaps between its marks, so its centre is a mean and needn't be a level. Weight in a distant band can pull a mark far out, and the centre too.", "Densities of states are of both spins, and are converged to about 5%, except beside narrow peaks and in dips. Those at the Fermi level are averaged over about 0.1 eV, so beside a steep edge they take in its tail.", "The rest of the states lies in shells that aren't named, such as most elements' outer s, or in no orbital, as between the atoms. Most metals' empty p shells aren't projected on, so their neighbours' counts and shares take in part of that weight.", "These states are calculated without spin–orbit coupling, which would split Au 5d and In 5p."], "caution": "The crystal's structure or ground state is in some doubt; see the notes after the results.", "values": {"filled_shells": {"Ti 3d": {"electrons_per_atom": 3.0, "centre_eV": -2.09, "lower_mark_eV": -5.9, "upper_mark_eV": -0.3}, "Cu 3d": {"electrons_per_atom": 9.7, "centre_eV": -3.48, "lower_mark_eV": -4.2, "upper_mark_eV": -2.7}, "Au 5d": {"electrons_per_atom": 9.5, "centre_eV": -5.84, "lower_mark_eV": -6.7, "upper_mark_eV": -4.3}, "In 5s": {"electrons_per_atom": 1.2, "centre_eV": -7.07, "lower_mark_eV": -9.3, "upper_mark_eV": -2.6}, "In 5p": {"electrons_per_atom": 2.9, "centre_eV": -3.83, "lower_mark_eV": -7.1, "upper_mark_eV": -1.0}}, "states_at_the_fermi_level_per_eV_per_atom": 0.42, "mean_states_per_eV_per_atom_in_ranges_from_the_fermi_level": {"−1.5 to 0 eV": 0.45, "−0.3 to 0 eV": 0.37, "0 to 0.3 eV": 0.53, "0 to 1.5 eV": 1.01}, "shares_at_the_fermi_level_percent": {"Ti 3d": 68, "In 5p": 11, "Au 5d": 7, "Cu 3d": 3, "In 5s": 1, "the rest": 11}, "states_at_the_fermi_level_per_eV_per_atom_of_its_element": {"Ti 3d": 1.14, "Cu 3d": 0.052, "Au 5d": 0.11, "In 5s": 0.012, "In 5p": 0.18}}, "structure": {"cell": {"a": 6.433}, "sites": [["Ti", "4a", 0, 0, 0], ["Cu", "4c", 0.25, 0.25, 0.25], ["Au", "4d", 0.75, 0.75, 0.75], ["In", "4b", 0.5, 0.5, 0.5]], "relaxed_in": "r²SCAN", "starting_structure": "a calculated one from the Open Quantum Materials Database"}, "ground_state": {"method": "r²SCAN", "program": "our DFT code", "energy_above_hull_meV_per_atom": 66, "magnetic_order": "antiferromagnetic", "kind_of_order_is_decided_in_this_method": false}, "notes_on_the_results": {"notes": ["Within 1.5 eV of the Fermi level the density of states, per eV and atom and averaged over about 0.1 eV, is highest (2.16) at +0.70 eV. It stays above half of that from +0.43 to +0.88 eV. Within 1.5 eV of the Fermi level it is lowest (0.26) at −0.40 eV.", "The remaining notes are on the crystal's structure and ground state.", "The magnetic order is undecided, since the lowest states are too close to rank with confidence. Only some starts reach its moments, and DFT often gives such a metal moments that the real one lacks, so this one's may not be real.", "In its magnetic order, a distortion strains the crystal by up to 2.1%, which is averaged out in the structure that is given."]}, "run_times": {"this_property": ["Our DFT code, r²SCAN single point with density of states (8 atoms, 384 k-points, 2,250-point k-mesh for the density of states, spin-polarised): 38 s on 16 vCPUs (AMD EPYC)."]}}